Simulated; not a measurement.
{"formula": "Pt2RhAl", "space_group": "Cmmm", "property": "relaxed structure and formation energy", "method": {"name": "r²SCAN", "program": "our DFT code", "known_error": "On alloys and other crystals with few anions or none in our tests, it missed measured formation enthalpies by 0.05 eV per atom and volumes by 1.5% on average. Its competing phases and elements may have used any of our builds. Put on one zero, their energies agreed within 0.13 meV per atom in nine of ten, but about one magnetic run in fifty ended in another state."}, "notes": ["A learned potential took the relaxation's first steps, and DFT finished it. No distortion of lower symmetry was looked for, except any that an order of spins or orbitals brings, so the crystal may be unstable against one.", "The values with spin–orbit coupling rest on a further run, with no atom moved. All the others leave it out. In our tests on six compounds, our DFT code and VASP differed by 0.01 eV per atom on average in the coupling's effect on the formation energy.", "The hull is built from a list of measured and predicted phases of these elements, in the same method. Most of those were relaxed by a learned potential and then loosely by DFT, which in a few left the potential's cell as it was.", "In our tests the cohesive energies of 22 transition metals missed by 0.4 eV per atom on average, and a compound carries its elements' errors in proportion.", "The states at the Fermi level are averaged over about 0.1 eV.", "The formation energy is relative to fcc Pt, fcc Rh and fcc Al."], "structure": {"cell": {"a": 5.457, "b": 7.519, "c": 2.805}, "sites": [["Pt", "4e", 0.25, 0.25, 0], ["Rh", "2c", 0.5, 0, 0.5], ["Al", "2d", 0, 0, 0.5]], "relaxed_in": "r²SCAN", "before_relaxation": {"source": "a calculated one from the Alexandria database", "space_group": "Cmmm", "cell": {"a": 5.489, "b": 7.594, "c": 2.831}, "sites": [["Pt", "4e", 0.25, 0.25, 0], ["Rh", "2c", 0.5, 0, 0.5], ["Al", "2d", 0, 0, 0.5]]}}, "values": {"formation_energy_eV_per_atom": -0.612, "energy_above_hull_meV_per_atom": 74, "cohesive_energy_eV_per_atom": 5.71, "band_gap_eV": 0.0, "states_at_fermi_level_per_eV_per_atom": 0.65, "unenhanced_sommerfeld_coefficient_mJ_per_K2_per_mol_of_atoms": 1.54, "density_g_per_cm3": 15.01, "volume_Å3_per_atom": 14.39, "magnetic_order": "none", "formation_energy_with_spin_orbit_eV_per_atom": -0.596, "band_gap_with_spin_orbit_eV": 0.0, "states_at_fermi_level_with_spin_orbit_per_eV_per_atom": 0.67, "dimensions_of_bonding": 3, "is_polar": false, "nearest_neighbours_Å": {"Pt–Al": 2.71, "Pt–Rh": 2.71}, "neighbours": {"Pt": "4 Rh at 2.71 Å, 4 Al at 2.71 Å and 4 Pt (2 at 2.73 and 2 at 2.81 Å) [cuboctahedron]", "Rh": "8 Pt at 2.71 Å, 2 Al at 2.73 Å and 2 Rh at 2.81 Å [cuboctahedron]", "Al": "8 Pt at 2.71 Å, 2 Rh at 2.73 Å and 2 Al at 2.81 Å [cuboctahedron]"}, "lowest_mixture_of_other_formulas": [{"formula": "Pt3Al", "space_group": "P4/mbm", "share_of_atoms": 0.667, "formation_energy_eV_per_atom": -0.736, "structure_is_from": "the Materials Project"}, {"formula": "RhAl", "space_group": "Pm-3m", "share_of_atoms": 0.167, "formation_energy_eV_per_atom": -1.167, "structure_is_from": "the Materials Project"}, {"formula": "Rh", "share_of_atoms": 0.167}], "energy_above_that_mixture_meV_per_atom": 74}, "notes_on_the_results": {"notes": ["Another structure of this formula, one from Alexandria in space group Fmmm, lies 65 meV per atom below the crystal. That structure has a formation energy of −0.677 eV per atom and 14.4 Å³ per atom, and is listed with 8 atoms in its primitive cell. On its own mesh of k-points, that structure's gap is zero in r²SCAN.", "No lower state came from starting with parallel or opposed spins."]}, "run_times": {"relaxation_and_ground_state": ["The learned potential PET-MAD, first guess at the structure, which DFT may not use (4 atoms): 11 s on 4 vCPUs (AMD EPYC).", "Our DFT code, r²SCAN single point, 11 runs: from 3 s (4 atoms, 600 k-points, light settings) to 15 s (8 atoms, 320 k-points, spin-polarised, light settings) on 4 vCPUs (AMD EPYC), summing to 73 s.", "Our DFT code, r²SCAN single point (8 atoms, 330 k-points, spin-polarised, light settings): 7 s on 16 vCPUs (Intel Xeon).", "Our DFT code, r²SCAN relaxation (4 atoms, 704 k-points, 6 steps): 6 s on 4 vCPUs (AMD EPYC).", "Our DFT code, r²SCAN relaxation (4 atoms, 3,456 k-points, 5 steps): 15 s on 16 vCPUs (Intel Xeon).", "Our DFT code, r²SCAN single point with band energies (4 atoms, 792 k-points, bands at 553 k-points): 8 s on 4 vCPUs (AMD EPYC).", "Our DFT code, r²SCAN single point with density of states (4 atoms, 2,662 k-points): 12 s on 4 vCPUs (AMD EPYC).", "Our DFT code, r²SCAN+SOC single point with density of states (4 atoms, 2,662 k-points): 13 s on 16 vCPUs (AMD EPYC).", "Together these used 17 vCPU-minutes."]}}